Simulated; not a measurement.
{"formula": "La4PtGa3", "space_group": "Pmm2", "property": "plasma frequency and Fermi velocity", "method": {"name": "r²SCAN", "program": "The DFT code and BoltzTraP2 26.3.1", "known_error": "In our tests on 28 metals, its plasma frequencies missed the measured ones by 13% in the median and were mostly too high, most of all in the magnets Fe and FeSn, at 1.7 and 2.6 times the measured."}, "notes": ["BoltzTraP2 interpolated the bands from 1140 irreducible k-points. The sums over the Fermi surface are at 300 K, without spin–orbit coupling. The plasma frequency is Drude's, unscreened. All electrons are taken to have one mean free path λ, which isn't calculated. Correlations that make electrons heavier are left out."], "structure": {"cell": {"a": 4.37, "b": 4.532, "c": 10.981}, "sites": [["La", "1a", 0, 0, 0], ["La", "1b", 0, 0.5, 0.4784], ["La", "1c", 0.5, 0, 0.7056], ["La", "1d", 0.5, 0.5, 0.208], ["Pt", "1a", 0, 0, 0.2736], ["Ga", "1b", 0, 0.5, 0.7797], ["Ga", "1c", 0.5, 0, 0.4127], ["Ga", "1d", 0.5, 0.5, 0.9189]], "relaxed_in": "r²SCAN", "starting_structure": "a calculated one from the Alexandria database"}, "values": {"plasma_frequency_eV": 2.17, "rms_fermi_velocity_1e5_m_per_s": 2.36, "resistivity_times_mean_free_path_1e-16_ohm_m2": 28.1, "lowest_plasma_frequency_eV": 1.64, "highest_plasma_frequency_eV": 2.41, "resistivity_times_mean_free_path_along_best_axis_1e-16_ohm_m2": 23.8, "resistivity_times_mean_free_path_along_worst_axis_1e-16_ohm_m2": 41.0}, "ground_state": {"method": "r²SCAN", "program": "dft", "energy_above_hull_meV_per_atom": 39, "magnetic_order": "none"}, "notes_on_the_results": {"notes": ["The plasma frequency is 2.41 eV along b, 2.36 along a and 1.64 along c, with a root mean square of 2.17. On their own k-mesh, these sums have 0.88 states per eV and atom at the Fermi level.", "The resistivity times λ is 23.8 × 10⁻¹⁶ Ω m² along b, 24.8 along a and 41.0 along c, with a harmonic mean of 28.1."]}, "run_times": {"this_property": ["r²SCAN single point with band energies (8 atoms, 210 k-points, bands at 72 k-points): 39 s on 4 vCPUs (AMD EPYC).", "r²SCAN single point with band energies, 6 runs (8 atoms, 210 k-points): from 13 s (bands at 177 k-points) to 45 s (bands at 1,140 k-points) on 16 vCPUs (AMD EPYC), summing to 2.6 min.", "BoltzTraP2, band interpolation and Boltzmann transport, 4 runs (8 atoms, 7 bands): from 3 s (72 irreducible k-points) to 9 s (1,140 irreducible k-points) on 4 vCPUs (AMD EPYC), summing to 18 s.", "Together these used 46 vCPU-minutes."]}}